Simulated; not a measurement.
{"material": "amorphous As₄₅S₃₄Se₂₁", "nominal_atomic_percent": {"As": 45.0, "S": 34.0, "Se": 21.0}, "how_its_cells_were_made": "A learned potential (a NEP) cooled 6 melts of about 100 atoms (starting temperature 1200 K) at 0.7 K/ps, under 0.3 GPa, and another, PET-MAD, annealed them. VASP, in r²SCAN+rVV10 without spin, then relaxed each glass's atoms and volume at 0 K. The melts were cooled under a load, which was chosen to bring six trial glasses near their measured densities. So fast a quench leaves more disorder than a real glass has, and the composition may really crystallise or unmix.", "cells": 6, "density": {"method": "The volume that VASP's r²SCAN+rVV10 gave after the learned potential's quench.", "known_error": "It was about 4% under the measured density in 32 chalcogenide glasses and films.", "g_per_cm3": 3.66}, "thermal_conductivity": {"method": "Calculated by the harmonic theory of Allen and Feldman, in r²SCAN+rVV10 without spin, by our plane-wave PAW DFT code. That relaxed each cell's atoms again at its volume, to 0.003 eV/Å, and found its force constants by perturbation theory, at 300 eV and Γ. They were interpolated to 4×4×4 wavevectors, with the long-ranged forces of the Born charges. A mode's diffusivity sums its couplings to the others by the heat flux, and we gave that sum's delta function a Gaussian's standard deviation of 0.48 to 0.51 meV, which is four spacings of the lower half of the modes. The modes have Bose–Einstein statistics, and the structure is frozen at every temperature. Anharmonicity, the long free paths of sound waves, any electrons' heat and a film's interfaces are left out.", "known_error": "It usually reads low, and it failed its check on changes. For about 35 chalcogenide glasses and films at room temperature, it gave a median of about 0.75 of the measured value, and 0.6 to 1.15 for eight in ten. Most bulk selenides read about 0.7, as did Ge₂Sb₂Te₅, the best-measured film, while one laboratory's films and two Te-rich glasses mostly read high. It followed the changes among bulk Ge–Ga–Se glasses, but among like tellurides it did worse than assuming none. Other temperatures are unchecked, and many such glasses soften or crystallise below 600 K.", "numerical_tests": "In tests on about ten chalcogenide cells, another k-point moved the value at 300 K by up to 4%, and the recommended 500 eV by about 1% at most. Leaving out the Born charges' forces lowered it by 2 to 6%. VASP's force constants, with our own sum, gave 7% more in one cell. Twice the atoms moved GeSe₂'s by −1 ± 3%.", "at_300_k_w_per_m_k": 0.152, "its_standard_error_over_the_cells": 0.004, "by_cell_at_300_k_w_per_m_k": {"1": 0.151, "2": 0.164, "3": 0.147, "4": 0.154, "5": 0.161, "6": 0.139}, "thermal_diffusivity_at_300_k_mm2_per_s": 0.11, "by_temperature_w_per_m_k": {"100 K": 0.134, "150 K": 0.144, "200 K": 0.148, "250 K": 0.151, "300 K": 0.152, "400 K": 0.154, "500 K": 0.155, "600 K": 0.155}}, "minimum_thermal_conductivity": {"method": "Cahill and Pohl's formula, for comparison, with the speeds of sound from Voigt's averages of VASP's r²SCAN+rVV10 elastic constants. For those a learned potential proposed how the ions follow a strain.", "known_error": "It reads high. For about 35 chalcogenides, the value at 300 K was a median 1.3 times the measured one, and 1.1 to 2.1 for eight in ten. Such cells' Young's moduli average about 14% under the measured ones, so the speeds are probably a little low.", "longitudinal_and_transverse_speeds_km_per_s": [2.36, 1.25], "at_300_k_w_per_m_k": 0.29, "at_high_temperature_w_per_m_k": 0.29}, "thermodynamics": {"method": "Our harmonic sums over the same r²SCAN+rVV10 modes of our DFT code, at constant volume.", "known_error": "They weren't checked against measurements. They leave out anharmonicity, expansion, the glass transition and the configurational entropy.", "heat_capacity_j_per_g_k": {"100 K": 0.251, "150 K": 0.312, "200 K": 0.346, "250 K": 0.365, "300 K": 0.377, "400 K": 0.389, "500 K": 0.396, "600 K": 0.399}, "vibrational_entropy_at_300_k_j_per_k_and_mole_of_atoms": 37.2, "zero_point_energy_mev_per_atom": 32.6}, "vibrations": {"method": "Our sums over the same harmonic r²SCAN+rVV10 modes and Allen–Feldman diffusivities of our DFT code, with the cells pooled. A participation ratio is 1 where all atoms share a mode's energy equally.", "known_error": "They weren't checked against measurements. In four cells of various glasses, VASP's wavenumbers agreed within about 5 cm⁻¹ (root mean square). So small a cell describes the lowest band poorly, and overstates a localised mode's participation ratio.", "columns": ["per cent of the modes", "their mean diffusivity in mm²/s", "per cent of the conductivity at 300 K", "their mean participation ratio at Γ", "per cent of the infrared intensity at Γ, by the Born charges of every cell"], "by_wavenumber_per_cm": {"0 to 50": [13.9, 0.319, 43.3, 0.44, 0.9], "50 to 100": [20.4, 0.166, 32.9, 0.43, 3.2], "100 to 150": [15.6, 0.083, 12.2, 0.33, 4.8], "150 to 200": [10.0, 0.033, 3.1, 0.16, 6.5], "200 to 250": [11.6, 0.021, 2.2, 0.1, 19.1], "250 to 300": [8.7, 0.021, 1.6, 0.09, 19.7], "300 to 350": [9.7, 0.039, 3.0, 0.1, 32.1], "350 to 400": [9.7, 0.023, 1.7, 0.09, 12.6], "400 to 450": [0.3, 0.003, 0.0, 0.02, 0.8], "450 to 500": [0.1, 0.001, 0.0, 0.02, 0.4]}}, "dielectric_response": {"method": "Perturbation theory in r²SCAN+rVV10 by our DFT code, on one shifted k-point, with the ions' part from the harmonic modes at Γ. One soft mode can dominate that part in a cell, so these are medians over every cell.", "known_error": "These weren't checked against measurements, and defect levels in a quenched cell's gap can inflate them. In 99 chalcogenide cells the electronic constant was a median 6% above that of a method in VASP, and the static one 9%.", "electronic_dielectric_constant": 7.34, "static_dielectric_constant": 10.5, "mean_born_charges_e": {"As": 1.6, "S": -1.42, "Se": -1.12}}, "run_times": ["r²SCAN+rVV10 relaxation, perturbation theory with a field and Allen–Feldman sums in our DFT code, 6 runs (98 to 102 atoms): 610 to 911 s each on 16 vCPUs (AMD EPYC)."]}